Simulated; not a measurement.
{"formula": "InCrO4Cl", "space_group": "C2/m", "property": "orbital make-up of the electronic states", "method": {"name": "r²SCAN, with Löwdin's projections of the states", "program": "our DFT code", "known_error": "In our tests on 61 crystals, our DFT code and VASP agreed within 0.05 eV on a centre and 1 point on a share nine times in ten, but another choice of orbitals often changes a share by 10 to 60% of itself, and typically moves a centre by 0.1 eV, or by 0.3 for an early metal's d and 0.7 for a metal's p."}, "notes": ["Our DFT code projects the states on free atoms' orbitals, made orthogonal by Löwdin's method, and our own script averages over energy, so counts and shares are approximate.", "A shell's centre is the mean energy of the middle 80% of its filled states, over all its element's atoms, and its marks are the means around their 10% and 90% points. Its count includes its share of the bonds, so a formally empty shell has one too.", "What a shell has below the lowest energy that is counted, as in the 2s bands of N, O and F, is left out, so its count can be short.", "Energies are from the valence-band top, and states are counted down to −12 eV, or −17 for In 5s. A shell may have gaps between its marks, so its centre is a mean and needn't be a level. Weight in a distant band can pull a mark far out, and the centre too.", "The shares of the highest filled and the lowest empty state are means over any states that are degenerate with them. Those within 0.3 eV can differ, since a flatter band nearby can outweigh that state.", "The rest of the states lies in shells that aren't named, such as most elements' outer s, or in no orbital, as between the atoms. Most metals' empty p shells aren't projected on, so their neighbours' counts and shares take in part of that weight.", "These states are calculated without spin–orbit coupling, which would split In 5p.", "The remaining notes are on the crystal's structure and ground state.", "In a chromate or an alkali metal's vanadate, the gap in r²SCAN can be too wide, as four were by 15 to 23% in our tests."], "values": {"filled_shells": {"In 5s": {"electrons_per_atom": 0.6, "centre_eV": -5.27, "lower_mark_eV": -8.9, "upper_mark_eV": -2.8}, "In 5p": {"electrons_per_atom": 0.7, "centre_eV": -3.33, "lower_mark_eV": -4.5, "upper_mark_eV": -1.3}, "Cr 3d": {"electrons_per_atom": 3.9, "centre_eV": -3.69, "lower_mark_eV": -4.9, "upper_mark_eV": -2.5}, "Cl 3p": {"electrons_per_atom": 5.3, "centre_eV": -1.27, "lower_mark_eV": -3.2, "upper_mark_eV": -0.3}, "O 2p": {"electrons_per_atom": 4.7, "centre_eV": -2.15, "lower_mark_eV": -4.5, "upper_mark_eV": -0.4}}, "shares_within_0.3_eV_of_the_valence_band_top_percent": {"O 2p": 66, "Cl 3p": 32, "the rest": 1}, "shares_within_0.3_eV_of_the_conduction_band_bottom_percent": {"Cr 3d": 52, "O 2p": 32, "In 5s": 5, "In 5p": 2, "Cl 3p": 2, "the rest": 6}, "shares_of_the_highest_filled_state_percent": {"O 2p": 62, "Cl 3p": 37, "the rest": 1}, "shares_of_the_lowest_empty_state_percent": {"Cr 3d": 54, "O 2p": 28, "In 5s": 6, "In 5p": 3, "Cl 3p": 1, "the rest": 7}}, "structure": {"cell": {"a": 8.771, "b": 6.883, "c": 8.997, "beta": 116.46}, "sites": [["In", "4i", 0.0498, 0, 0.2244], ["Cr", "4i", 0.3103, 0, 0.6621], ["Cl", "4i", 0.2112, 0, 0.0533], ["O", "4i", 0.1307, 0, 0.6757], ["O", "4i", 0.2669, 0, 0.4647], ["O", "8j", 0.076, 0.3084, 0.2463]], "relaxed_in": "r²SCAN", "starting_structure": "a calculated one from the Alexandria database"}, "ground_state": {"method": "r²SCAN", "program": "our DFT code", "energy_above_hull_meV_per_atom": 0, "magnetic_order": "none"}, "run_times": {"this_property": ["Our DFT code, r²SCAN single point with density of states (14 atoms, 5×5×5 k-mesh, 11×11×11 k-mesh for the density of states): 61 s on 16 vCPUs (Intel Xeon)."]}}